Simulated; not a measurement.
{"material": "amorphous Hf₄₂Y₂₆Zr₁₉Sc₁₃ oxide", "family": "amorphous high-κ oxides", "design": {"base": "Hf", "second": "Y", "second_percent": 26, "third": "Sc", "third_percent": 13, "fourth": "Zr", "fourth_percent": 19, "nitrogen": 0}, "nominal_atomic_percent": {"Hf": 14.97, "O": 64.35, "Sc": 4.63, "Y": 9.27, "Zr": 6.77}, "method": "One cell of this glass, which learned potentials quenched from the melt and DFT then relaxed. One cell's values scatter about the glass's. Springs kept the hot anions from pairing. So fast a quench leaves more disorder than a real glass has, and the composition may really crystallise or unmix. VASP then calculated the cells in r²SCAN+rVV10 at one k-point, without spin. A cell counts as relaxed if no force is over 0.15 eV/Å. A learned potential proposes how the ions follow a strain or a field, and directions in which it slides are pinned. That can leave one cell's modulus a fifth too high. The moduli are Voigt's averages, an upper bound. Neighbours are counted within 1.32 times the cation's usual distance to its three nearest anions, and their means are over the cations. The mean bond length averages each kind of bond's median. The formation energy is from the elements' crystals and molecules, whose runs had their own cutoff and k-meshes, with no correction. The electrons' responses are plain r²SCAN's. The spectrum is of independent electrons on a finer mesh, with the empty bands raised by HSE06's shift. Tauc's line is fitted where α is 30,000 to 200,000 per cm, and no gap is given where it ends well below the cells' lowest transitions. The index is at 633 nm, from ε∞ in a finite field, with that spectrum's dispersion.", "check_against_measurements": {"summary": "Against measurements on dense films and bulk glasses of oxides and oxynitrides, this method's mean error, and its root-mean-square error in a change, were: density 1% low and 5% (45 cases); Young's modulus 18% low and 21% (29 cases); index 1% high and 3% (34 cases); dielectric constant κ 3% low and 37% (76 cases); Tauc gap 13% low and 23% (31 cases, and 1 with no value). Over amorphous materials of all sorts, they were 1% high and 2% for 50 bond lengths, and 1% high and 13% for 53 coordination numbers. No formation energy or thermal conductivity was compared.", "properties": {"density": {"bar": "met", "least_change_taken_as_resolved": "12%"}, "Young's modulus": {"bar": "missed, with an error in a change of 21% (23% among films), against a bar of 11% and 64% for predicting no change", "least_change_taken_as_resolved": "26%"}, "refractive index": {"bar": "missed, with an error in a change of 4.1% among films, against a bar of 3.5% and 19% for predicting no change", "least_change_taken_as_resolved": "7%"}, "dielectric constant κ": {"bar": "missed, with an error in a change of 37% (45% among films), against a bar of 15% and 90% for predicting no change", "least_change_taken_as_resolved": "57%"}, "Tauc gap": {"bar": "missed, with an error in a change of 23%, against a bar of 9% and 39% for predicting no change", "least_change_taken_as_resolved": "26%"}, "mean bond length": {"bar": "missed, with an error in a change of 2.7% among films, against a bar of 2% and 22% for predicting no change", "least_change_taken_as_resolved": "4%"}, "mean coordination number": {"bar": "missed, with an error in a change of 13% (15% among films), against a bar of 10% and 69% for predicting no change", "least_change_taken_as_resolved": "17%"}}}, "atoms_in_the_cell": {"Hf": 15, "O": 65, "Sc": 5, "Y": 9, "Zr": 7}, "density_g_per_cm3": 6.761, "mean_coordination": 6.111, "mean_bond_length_angstrom": 2.14, "formation_energy_ev_per_atom": -3.757, "static_dielectric_constant": 19.59, "refractive_index": 2.064, "tauc_gap_ev": 5.547, "electronic_dielectric_constant": 4.135, "hse06_gap_between_levels_at_gamma_ev": 5.219, "failures": ["It gave no elastic constants. They came out unstable, which this method's noise can cause."], "structure_from_the_learned_potential": {"cubic_cell_side_angstrom": 11.002, "positions_angstrom": {"Hf": [[0.051, 9.075, 1.058], [0.361, 8.499, 4.728], [4.832, 2.158, 1.434], [3.938, 8.695, 5.131], [0.461, 3.182, 8.952], [2.427, 8.687, 7.885], [10.247, 1.272, 0.951], [2.231, 0.762, 3.348], [2.278, 10.953, 10.288], [3.69, 2.761, 9.553], [5.461, 2.994, 6.107], [9.614, 4.647, 0.032], [5.638, 9.401, 9.161], [5.827, 0.315, 4.274], [8.518, 5.979, 6.3]], "O": [[3.773, 0.802, 8.976], [4.785, 7.115, 4.123], [8.523, 0.854, 10.958], [8.206, 4.536, 4.829], [0.746, 10.483, 4.125], [1.478, 10.445, 8.414], [3.559, 0.595, 0.79], [9.998, 10.516, 2.139], [0.144, 7.857, 10.415], [3.416, 5.159, 2.507], [4.891, 4.953, 9.541], [4.556, 4.735, 5.536], [7.085, 5.305, 7.5], [6.174, 6.141, 0.529], [5.821, 0.588, 2.283], [8.32, 6.871, 2.802], [8.893, 8.876, 0.41], [9.525, 6.792, 7.851], [7.902, 3.965, 10.096], [0.882, 2.093, 7.284], [3.421, 2.361, 2.862], [2.014, 9.59, 0.979], [6.789, 7.768, 9.274], [3.126, 6.779, 0.184], [10.332, 4.37, 6.765], [5.476, 2.334, 10.511], [6.14, 3.534, 2.163], [2.013, 1.787, 4.974], [7.668, 7.717, 5.968], [4.643, 1.247, 5.63], [0.502, 5.215, 1.063], [0.781, 8.201, 6.743], [8.774, 1.599, 2.54], [10.85, 5.112, 9.371], [10.414, 6.596, 5.214], [3.986, 7.663, 6.959], [1.949, 6.78, 8.494], [9.113, 4.333, 1.964], [6.834, 2.569, 7.433], [9.634, 9.367, 5.123], [6.006, 10.202, 10.848], [10.162, 2.262, 4.734], [6.853, 2.143, 4.69], [1.769, 1.923, 9.938], [9.109, 9.509, 8.181], [10.546, 2.888, 10.813], [8.622, 6.363, 10.58], [9.063, 0.476, 6.314], [4.002, 3.068, 7.543], [3.415, 3.562, 0.507], [2.243, 4.275, 9.082], [9.535, 2.141, 8.511], [6.585, 10.494, 7.838], [0.133, 10.898, 10.694], [2.891, 9.929, 6.3], [3.601, 9.229, 9.558], [0.091, 7.897, 2.718], [0.906, 1.778, 2.152], [5.817, 9.54, 5.293], [1.201, 4.516, 3.77], [6.333, 8.737, 2.016], [2.286, 7.587, 4.503], [1.936, 5.157, 6.187], [3.842, 10.288, 3.572], [7.716, 10.533, 3.993]], "Sc": [[0.781, 3.31, 5.457], [1.367, 6.201, 10.417], [1.907, 3.698, 2.041], [7.625, 7.403, 1.065], [9.258, 8.006, 9.521]], "Y": [[3.639, 5.41, 7.663], [2.821, 0.996, 6.957], [10.441, 0.193, 8.223], [7.354, 1.898, 9.474], [4.328, 9.634, 1.372], [10.351, 5.832, 3.085], [8.806, 2.694, 6.455], [7.689, 10.551, 1.486], [6.81, 7.877, 3.971]], "Zr": [[9.727, 0.305, 4.168], [3.14, 5.686, 4.38], [4.361, 5.426, 0.685], [0.377, 6.184, 7.219], [6.84, 5.631, 9.477], [7.814, 3.303, 3.16], [7.971, 9.723, 6.517]]}}, "structure_relaxed_by_dft": {"cubic_cell_side_angstrom": 10.974, "positions_angstrom": {"Hf": [[0.042, 9.057, 1.053], [0.361, 8.478, 4.716], [4.816, 2.154, 1.439], [3.943, 8.68, 5.132], [0.47, 3.181, 8.927], [2.416, 8.665, 7.876], [10.206, 1.28, 0.959], [2.241, 0.753, 3.323], [2.281, 10.916, 10.278], [3.7, 2.752, 9.522], [5.433, 2.985, 6.077], [9.571, 4.621, 0.012], [5.61, 9.404, 9.135], [5.807, 0.31, 4.266], [8.498, 5.955, 6.289]], "O": [[3.809, 0.777, 8.959], [4.781, 7.105, 4.119], [8.501, 0.851, 10.916], [8.178, 4.539, 4.801], [0.746, 10.46, 4.112], [1.473, 10.419, 8.405], [3.531, 0.597, 0.823], [9.971, 10.493, 2.133], [0.161, 7.845, 10.372], [3.393, 5.149, 2.485], [4.87, 4.904, 9.518], [4.536, 4.728, 5.513], [7.026, 5.303, 7.458], [6.164, 6.116, 0.511], [5.801, 0.586, 2.275], [8.311, 6.857, 2.772], [8.878, 8.854, 0.402], [9.494, 6.76, 7.843], [7.879, 3.929, 10.045], [0.855, 2.089, 7.253], [3.413, 2.368, 2.877], [2.005, 9.565, 1.008], [6.751, 7.767, 9.246], [3.133, 6.766, 0.185], [10.285, 4.367, 6.734], [5.471, 2.321, 10.495], [6.107, 3.556, 2.153], [2.008, 1.773, 4.959], [7.671, 7.705, 5.955], [4.623, 1.229, 5.624], [0.503, 5.196, 1.056], [0.772, 8.187, 6.735], [8.74, 1.594, 2.525], [10.816, 5.102, 9.339], [10.387, 6.587, 5.198], [3.998, 7.66, 6.968], [1.953, 6.758, 8.47], [9.091, 4.307, 1.945], [6.808, 2.596, 7.406], [9.606, 9.351, 5.115], [5.983, 10.178, 10.833], [10.126, 2.268, 4.702], [6.827, 2.133, 4.673], [1.784, 1.898, 9.867], [9.117, 9.474, 8.147], [10.554, 2.878, 10.781], [8.599, 6.341, 10.538], [9.044, 0.484, 6.299], [3.969, 3.058, 7.509], [3.394, 3.529, 0.506], [2.239, 4.275, 9.075], [9.5, 2.141, 8.496], [6.636, 10.551, 7.902], [0.139, 10.873, 10.684], [2.868, 9.901, 6.288], [3.578, 9.209, 9.567], [0.094, 7.879, 2.711], [0.907, 1.768, 2.139], [5.818, 9.524, 5.338], [1.194, 4.504, 3.755], [6.312, 8.708, 2.013], [2.283, 7.578, 4.508], [1.927, 5.142, 6.174], [3.849, 10.257, 3.579], [7.69, 10.488, 3.964]], "Sc": [[0.775, 3.291, 5.432], [1.371, 6.179, 10.392], [1.883, 3.688, 2.019], [7.59, 7.391, 1.044], [9.247, 7.986, 9.49]], "Y": [[3.643, 5.4, 7.642], [2.797, 0.996, 6.948], [10.416, 0.2, 8.235], [7.294, 1.807, 9.404], [4.315, 9.577, 1.365], [10.329, 5.812, 3.074], [8.781, 2.688, 6.446], [7.664, 10.529, 1.486], [6.819, 7.864, 3.96]], "Zr": [[9.705, 0.301, 4.156], [3.129, 5.679, 4.36], [4.358, 5.394, 0.68], [0.378, 6.17, 7.199], [6.829, 5.59, 9.445], [7.786, 3.311, 3.151], [7.955, 9.701, 6.504]]}}, "run_times": ["melt and quench on the learned potential PET-MAD-S 1.6 (with VASP's single points, to correct its pressure), 6 runs (98 to 101 atoms): 6,652 to 18,225 s each on 4 vCPUs (AMD EPYC, Intel Xeon).", "r²SCAN+rVV10 relaxation in VASP, 6 runs (98 to 101 atoms): 299 to 1,102 s each on 16 vCPUs (AMD EPYC, Intel Xeon).", "r²SCAN response to a field in VASP, 4 runs (98 to 101 atoms): 926 to 2,684 s each on 16 vCPUs (AMD EPYC).", "r²SCAN+rVV10 force constants in VASP, 4 runs (98 to 101 atoms): 387 to 1,314 s each on 16 vCPUs (AMD EPYC).", "r²SCAN+rVV10 elastic constants in VASP, with no result: 1,843 s on 16 vCPUs (AMD EPYC).", "HSE06 levels in VASP, 4 runs (98 to 101 atoms): 183 to 433 s each on 16 vCPUs (AMD EPYC, Intel Xeon).", "r²SCAN optical spectrum in VASP, 4 runs (98 to 101 atoms): 534 to 1,201 s each on 16 vCPUs (AMD EPYC, Intel Xeon).", "r²SCAN+rVV10 elastic constants in VASP, 5 runs (98 to 101 atoms): 869 to 1,705 s each on 16 vCPUs (AMD EPYC, Intel Xeon)."]}